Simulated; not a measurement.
{"formula": "Nb2PtAu2", "space_group": "Immm", "property": "Mössbauer parameters", "of": {"nucleus": "197Au"}, "method": {"name": "r²SCAN", "program": "dft", "known_error": "Those of linear gold(I) were 11 to 38% too small, and those of square-planar gold(III) up to 1.9 mm/s off, most of all where the measured one is near zero."}, "notes": ["Spin–orbit coupling is left out, which can move the gradients at and beside Pt and Au. In our tests it moved some heavy elements' by next to nothing, and Bi's in Bi₂Se₃ by over half.", "The line was fitted to shifts from −1.47 to +2.45 mm/s, so one outside that range may be further off."], "values": {"sites": {"Au": {"isomer_shift_mm_per_s": null, "quadrupole_splitting_mm_per_s": -0.37, "Vzz_1e21_V_per_m2": -3.25, "asymmetry": 0.61, "Vzz_axis": "along c (along its bonds to Nb and Pt)"}}}, "structure": {"cell": {"a": 2.863, "b": 4.11, "c": 14.339}, "sites": [["Nb", "4i", 0, 0, 0.4037], ["Pt", "2a", 0, 0, 0], ["Au", "4i", 0, 0, 0.1987]], "relaxed_in": "r²SCAN", "starting_structure": "a calculated one from the Alexandria database"}, "ground_state": {"method": "r²SCAN", "program": "dft", "energy_above_hull_meV_per_atom": 38, "magnetic_order": "none"}, "notes_on_the_results": {"notes": ["The parameters are for atoms at rest. Velocities are for the γ ray of 77.3 keV. The splitting has the sign of eQVzz, for the ground level's tabulated quadrupole moment Q of +547 mb (Stone, IAEA, INDC(NDS)-0833, 2021).", "At Au the isomer shift comes out as +2.72 mm/s.", "By Löwdin's projections in the DFT code, Au's d orbitals hold 9.59 electrons, and dxy + dx²−y² − (dxz + dyz)/2 − dz² is +0.04, with z along the axis of Vzz. These counts move charge from anions to cations, so they compare only between sites with like neighbours, and to about 0.03 electron. A positive imbalance makes Vzz more positive, but uneven p orbitals, which aren't counted, often outweigh it.", "The isomer shift is against a source in Pt, from the density at the nucleus by a straight line that is fitted to the measured shifts of 12 sites. It misses those by nearly a fifth of their range, so the shift isn't given as a value."]}, "run_times": {"this_property": ["r²SCAN single point with electric field gradients (5 atoms, 4,480 k-points): 2.3 min on 4 vCPUs (Intel Xeon).", "r²SCAN single point with electric field gradients on a coarser k-mesh as a check (5 atoms, 2,592 k-points): 17 s on 4 vCPUs (AMD EPYC).", "r²SCAN single point (5 atoms, 1,200 k-points): 21 s on 4 vCPUs (AMD EPYC).", "Together these used 12 vCPU-minutes."]}}